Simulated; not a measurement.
{"formula": "Sr2Ag6ZnIn", "space_group": "C2/m", "property": "relaxed structure and formation energy", "method": {"name": "r²SCAN", "program": "dft", "known_error": "On alloys and other crystals with few anions or none in our tests, it missed measured formation enthalpies by 0.05 eV per atom and volumes by 1.5% on average. Its competing phases and elements may have used any of our builds. Put on one zero, their energies agreed within 0.13 meV per atom in nine of ten, but about one magnetic run in fifty ended in another state."}, "notes": ["A learned potential took the relaxation's first steps, and DFT finished it. No distortion of lower symmetry was looked for, except any that an order of spins or orbitals brings, so the crystal may be unstable against one.", "The hull is built from a list of measured and predicted phases of these elements, in the same method. Most of those were relaxed by a learned potential and then loosely by DFT, which in a few left the potential's cell as it was.", "In our tests the cohesive energies of 22 transition metals missed by 0.4 eV per atom on average, and a compound carries its elements' errors in proportion.", "The states at the Fermi level are averaged over about 0.1 eV.", "A label such as Ag1 counts that element's sites, in the structure's order.", "The formation energy is relative to fcc Sr (ferromagnetic in r²SCAN, unlike the real metal; the moments lower that metal by about 8 meV per Sr atom), fcc Ag, hcp Zn and tetragonal In.", "Our list of phases has no other structure of this formula, so none was compared."], "values": {"formation_energy_eV_per_atom": -0.164, "energy_above_hull_meV_per_atom": 102, "cohesive_energy_eV_per_atom": 2.63, "band_gap_eV": 0.0, "states_at_fermi_level_per_eV_per_atom": 0.42, "unenhanced_sommerfeld_coefficient_mJ_per_K2_per_mol_of_atoms": 0.99, "density_g_per_cm3": 6.76, "volume_Å3_per_atom": 24.65, "magnetic_order": "none", "dimensions_of_bonding": 3, "is_polar": false, "nearest_neighbours_Å": {"Ag–Zn": 2.6, "Ag–In": 2.77, "Sr–Ag": 3.36}, "neighbours": {"Sr": "11 Ag at 3.36 to 3.83 Å, 2 In at 3.69 Å and 2 Zn at 3.77 Å", "Ag1": "1 Zn at 2.70 Å, 6 Ag (2 at 2.79, 2 at 2.84 and 2 at 3.30 Å), 1 In at 2.86 Å and 3 Sr (2 at 3.38 and 1 at 3.52 Å)", "Ag2": "1 Zn at 2.60 Å, 1 In at 2.77 Å, 4 Ag at 2.79 to 2.86 Å and 4 Sr at 3.36 to 3.83 Å", "Zn": "6 Ag (4 at 2.60 and 2 at 2.70 Å) and 4 Sr at 3.77 Å", "In": "6 Ag (4 at 2.77 and 2 at 2.86 Å) and 4 Sr at 3.69 Å"}, "lowest_mixture_of_other_formulas": [{"formula": "SrAg5", "space_group": "P6/mmm", "share_of_atoms": 0.467, "formation_energy_eV_per_atom": -0.181, "structure_is_from": "the Materials Project"}, {"formula": "Sr2Ag6Zn3", "space_group": "R-3c", "share_of_atoms": 0.367, "formation_energy_eV_per_atom": -0.226, "structure_is_by_analogy": true}, {"formula": "SrIn2", "space_group": "P6_3/mmc", "share_of_atoms": 0.133, "formation_energy_eV_per_atom": -0.621, "structure_is_from": "the Materials Project"}, {"formula": "SrAgIn", "space_group": "Imm2", "share_of_atoms": 0.033, "formation_energy_eV_per_atom": -0.459, "structure_is_from": "OQMD"}], "energy_above_that_mixture_meV_per_atom": 102}, "structure": {"cell": {"a": 12.898, "b": 5.675, "c": 9.108, "beta": 132.32}, "sites": [["Sr", "4i", 0.2459, 0, 0.7024], ["Ag", "4i", 0.2469, 0, 0.0899], ["Ag", "8j", 0.0114, 0.248, 0.7705], ["Zn", "2a", 0, 0, 0], ["In", "2d", 0, 0.5, 0.5]], "relaxed_in": "r²SCAN", "before_relaxation": {"source": "a calculated one from the Alexandria database", "space_group": "C2/m", "cell": {"a": 13.067, "b": 5.76, "c": 9.183, "beta": 132.78}, "sites": [["Sr", "4i", 0.2462, 0, 0.707], ["Ag", "4i", 0.2472, 0, 0.0876], ["Ag", "8j", 0.0068, 0.2485, 0.766], ["Zn", "2a", 0, 0, 0], ["In", "2d", 0, 0.5, 0.5]]}}, "notes_on_the_results": {"notes": ["No lower state came from starting with parallel spins."]}, "run_times": {"relaxation_and_ground_state": ["The learned potential PET-MAD, first guess at the structure, which DFT may not use (10 atoms): 13 s on 4 vCPUs (AMD EPYC).", "r²SCAN single point, 2 runs (10 atoms): 26 s (160 k-points, light settings) and 28 s (45 k-points, spin-polarised) on 4 vCPUs (Intel Xeon).", "r²SCAN single point, 3 runs (10 atoms): from 8 s (360 k-points) to 18 s (160 k-points, spin-polarised, light settings) on 16 vCPUs, summing to 37 s.", "r²SCAN relaxation, 2 runs (10 atoms): 13 s (360 k-points, 4 steps) and 20 s (160 k-points, 5 steps) on 16 vCPUs.", "r²SCAN single point with band energies (10 atoms, 180 k-points, bands at 242 k-points): 25 s on 16 vCPUs (Intel Xeon).", "Together these used 30 vCPU-minutes."]}}